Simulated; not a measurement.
{"formula": "Y2Cu3Zn2", "space_group": "C2/m", "property": "relaxed structure and formation energy", "method": {"name": "r²SCAN", "program": "dft", "known_error": "On alloys and other crystals with few anions or none in our tests, it missed measured formation enthalpies by 0.05 eV per atom and volumes by 1.5% on average. Its competing phases and elements may have used any of our builds. Put on one zero, their energies agreed within 0.13 meV per atom in nine of ten, but about one magnetic run in fifty ended in another state."}, "notes": ["A learned potential took the relaxation's first steps, and DFT finished it. No distortion of lower symmetry was looked for, except any that an order of spins or orbitals brings, so the crystal may be unstable against one.", "The hull is built from a list of measured and predicted phases of these elements, in the same method. Most of those were relaxed by a learned potential and then loosely by DFT, which in a few left the potential's cell as it was.", "In our tests the cohesive energies of 22 transition metals missed by 0.4 eV per atom on average, and a compound carries its elements' errors in proportion.", "The states at the Fermi level are averaged over about 0.1 eV.", "A label such as Cu1 counts that element's sites, in the structure's order.", "The formation energy is relative to hcp Y (ferromagnetic in r²SCAN, unlike the real metal; the moments lower that metal by about 40 meV per Y atom), fcc Cu and hcp Zn.", "Our list of phases has no other structure of this formula, so none was compared."], "values": {"formation_energy_eV_per_atom": -0.259, "energy_above_hull_meV_per_atom": 60, "cohesive_energy_eV_per_atom": 3.53, "band_gap_eV": 0.0, "states_at_fermi_level_per_eV_per_atom": 0.74, "unenhanced_sommerfeld_coefficient_mJ_per_K2_per_mol_of_atoms": 1.74, "density_g_per_cm3": 6.74, "volume_Å3_per_atom": 17.57, "magnetic_order": "none", "dimensions_of_bonding": 3, "is_polar": false, "nearest_neighbours_Å": {"Cu–Zn": 2.49, "Cu–Cu": 2.54, "Y–Zn": 2.9}, "neighbours": {"Y": "4 Zn (1 at 2.90, 2 at 2.92 and 1 at 3.03 Å), 8 Cu at 2.94 to 3.35 Å and 3 Y (1 at 3.52 and 2 at 3.68 Å) [1 more Zn at 3.44 Å]", "Cu1": "2 Cu at 2.54 Å, 4 Zn at 2.67 Å and 6 Y (4 at 3.17 and 2 at 3.35 Å)", "Cu2": "3 Zn (2 at 2.49 and 1 at 2.63 Å), 2 Cu at 2.54 and 2.64 Å and 5 Y (2 at 2.94, 2 at 3.07 and 1 at 3.18 Å)", "Zn": "5 Cu (2 at 2.49, 1 at 2.63 and 2 at 2.67 Å) and 4 Y (1 at 2.90, 2 at 2.92 and 1 at 3.03 Å)"}, "shortest_distances_of_other_pairs_Å": {"Zn–Zn": 3.43}, "lowest_mixture_of_other_formulas": [{"formula": "YZn2", "space_group": "Imma", "share_of_atoms": 0.429, "formation_energy_eV_per_atom": -0.453, "structure_is_by_analogy": true}, {"formula": "YCu2", "space_group": "Imma", "share_of_atoms": 0.286, "formation_energy_eV_per_atom": -0.244, "structure_is_from": "the Materials Project"}, {"formula": "YCu5", "space_group": "P6/mmm", "share_of_atoms": 0.286, "formation_energy_eV_per_atom": -0.194, "structure_is_from": "the Materials Project"}], "energy_above_that_mixture_meV_per_atom": 60}, "structure": {"cell": {"a": 9.973, "b": 4.094, "c": 6.468, "beta": 111.34}, "sites": [["Y", "4i", 0.3603, 0, 0.2376], ["Cu", "2a", 0, 0, 0], ["Cu", "4i", 0.1046, 0, 0.4207], ["Zn", "4i", 0.3491, 0, 0.7626]], "relaxed_in": "r²SCAN", "before_relaxation": {"source": "a calculated one from the Alexandria database", "space_group": "C2/m", "cell": {"a": 10.058, "b": 4.133, "c": 6.551, "beta": 111.8}, "sites": [["Y", "4i", 0.3595, 0, 0.2374], ["Cu", "2a", 0, 0, 0], ["Cu", "4i", 0.103, 0, 0.4213], ["Zn", "4i", 0.3491, 0, 0.7637]]}}, "notes_on_the_results": {"notes": ["No lower state came from starting with parallel or opposed spins."]}, "run_times": {"relaxation_and_ground_state": ["The learned potential PET-MAD, first guess at the structure, which DFT may not use (7 atoms): 13 s on 4 vCPUs (AMD EPYC).", "r²SCAN single point, 6 runs (7 atoms): from 10 s (288 k-points, light settings) to 30 s (288 k-points, spin-polarised, light settings) on 4 vCPUs (AMD EPYC), summing to 2.0 min.", "r²SCAN single point, 5 runs: from 13 s (7 atoms, 784 k-points) to 26 s (14 atoms, 144 k-points, spin-polarised, light settings) on 16 vCPUs (AMD EPYC), summing to 87 s.", "r²SCAN relaxation, 2 runs (7 atoms): 12 s (288 k-points, 7 steps) and 17 s (784 k-points, 4 steps) on 16 vCPUs (AMD EPYC).", "r²SCAN single point with band energies (7 atoms, 392 k-points, bands at 488 k-points): 11 s on 16 vCPUs (AMD EPYC).", "Together these used 43 vCPU-minutes."]}}